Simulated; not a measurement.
{"series": "The resistivity of foreign atoms on the Si site of CoSi", "what_changes": "the foreign element", "about": "These values are gathered from the members' own records, and the series may have further members that aren't given here. A pair of members is compared in the methods that have both. The methods disagree on it if two put it in opposite orders, each by more than any stated margin, and it's otherwise too close to tell if one is within that margin. Signs are counted likewise. A percentage is null where the mean size is within the margin. Agreement between methods doesn't show that they're right.", "quantities": [{"quantity": "the added resistivity in the dilute limit, in µΩ·cm per at.%, as a mean over directions", "methods_and_checks": ["The cold residual resistivity of a lone relaxed defect, by plane-wave PAW DFT, with no spin–orbit coupling. This method passed its lab check on elemental metals. The main method differed from the measured residual resistivities of 67 solutes and vacancies, in 12 elemental metals, by 30% on average, where our limit for passing is 35%. The 6 vacancies were off by a factor of 1.6 on average (5 too high), and the 12 solutes in cobalt by a factor of 1.6 on average (11 too low). The worst was a magnetic solute, too low by a factor of 4.9 in r²SCAN, but within a quarter in three other functionals. The main method differed from 6 less certain values, among them Ru's only two, by a factor of 2.3 on average. We found no measurement for Rh, Ir or a compound."], "members": [{"member": "H bound to a vacancy on the Si site", "note": "Its final runs have a smearing of 0.03 eV, in place of our usual 0.1, unless this note says otherwise. Defects add very much in this crystal, as they do in semimetals. The value is only the slope at vanishing concentration, with the pure, cold crystal's Fermi level. A whole at.% would shift and blur the bands, and may add far less, as it may at room temperature. The small cell's value is 31% higher, so the large one's may not have converged. It has a moment only in r²SCAN, and r²SCAN tends to overstate metals' moments.", "r²SCAN": 504.0, "PBEsol": 875.0, "RPBE": 896.0}, {"member": "B", "note": "Its final runs have a smearing of 0.03 eV, in place of our usual 0.1, unless this note says otherwise. Defects add very much in this crystal, as they do in semimetals. The value is only the slope at vanishing concentration, with the pure, cold crystal's Fermi level. A whole at.% would shift and blur the bands, and may add far less, as it may at room temperature. In r²SCAN, PBEsol and RPBE the program warns that the defect's disturbance fills the supercell.", "r²SCAN": 76.7, "PBEsol": 59.6, "RPBE": 62.5, "LAK": 109.0}, {"member": "C", "note": "Its final runs have a smearing of 0.03 eV, in place of our usual 0.1, unless this note says otherwise. Defects add very much in this crystal, as they do in semimetals. The value is only the slope at vanishing concentration, with the pure, cold crystal's Fermi level. A whole at.% would shift and blur the bands, and may add far less, as it may at room temperature. The small cell's value is 23% lower, so the large one's may not have converged.", "r²SCAN": 85.3, "PBEsol": 75.9, "RPBE": 79.6, "LAK": 95.3}, {"member": "N", "note": "Its final runs have a smearing of 0.03 eV, in place of our usual 0.1, unless this note says otherwise. Defects add very much in this crystal, as they do in semimetals. The value is only the slope at vanishing concentration, with the pure, cold crystal's Fermi level. A whole at.% would shift and blur the bands, and may add far less, as it may at room temperature.", "r²SCAN": 638.0, "PBEsol": 508.0, "RPBE": 471.0, "LAK": 902.0}, {"member": "O bound to a vacancy on the Si site", "note": "Its final runs have a smearing of 0.03 eV, in place of our usual 0.1, unless this note says otherwise. Defects add very much in this crystal, as they do in semimetals. The value is only the slope at vanishing concentration, with the pure, cold crystal's Fermi level. A whole at.% would shift and blur the bands, and may add far less, as it may at room temperature. The small cell's value is 30% higher, so the large one's may not have converged. It has a moment only in r²SCAN, and r²SCAN tends to overstate metals' moments. In r²SCAN the program warns that the defect's disturbance fills the supercell.", "r²SCAN": 1250.0, "PBEsol": 945.0, "RPBE": 968.0}, {"member": "F", "r²SCAN": 1940.0, "PBEsol": 578.0, "RPBE": 869.0}, {"member": "Mg", "note": "Its final runs have a smearing of 0.03 eV, in place of our usual 0.1, unless this note says otherwise. Defects add very much in this crystal, as they do in semimetals. The value is only the slope at vanishing concentration, with the pure, cold crystal's Fermi level. A whole at.% would shift and blur the bands, and may add far less, as it may at room temperature. The small cell's value is 19% higher, so the large one's may not have converged.", "r²SCAN": 304.0, "PBEsol": 228.0, "RPBE": 232.0, "LAK": 447.0}, {"member": "Al", "note": "Its final runs have a smearing of 0.03 eV, in place of our usual 0.1, unless this note says otherwise. Defects add very much in this crystal, as they do in semimetals. The value is only the slope at vanishing concentration, with the pure, cold crystal's Fermi level. A whole at.% would shift and blur the bands, and may add far less, as it may at room temperature. The small cell's value is 17% higher, so the large one's may not have converged. In r²SCAN and PBEsol the program warns that the defect's disturbance fills the supercell.", "r²SCAN": 62.0, "PBEsol": 49.6, "RPBE": 50.6, "LAK": 84.2}, {"member": "P", "note": "Its final runs have a smearing of 0.03 eV, in place of our usual 0.1, unless this note says otherwise. Defects add very much in this crystal, as they do in semimetals. The value is only the slope at vanishing concentration, with the pure, cold crystal's Fermi level. A whole at.% would shift and blur the bands, and may add far less, as it may at room temperature. The small cell's value is 30% higher, so the large one's may not have converged. In r²SCAN, PBEsol, RPBE and LAK the program warns that the defect's disturbance fills the supercell.", "r²SCAN": 51.2, "PBEsol": 45.8, "RPBE": 45.0, "LAK": 57.9}, {"member": "S", "note": "Its final runs have a smearing of 0.03 eV, in place of our usual 0.1, unless this note says otherwise. Defects add very much in this crystal, as they do in semimetals. The value is only the slope at vanishing concentration, with the pure, cold crystal's Fermi level. A whole at.% would shift and blur the bands, and may add far less, as it may at room temperature. The small cell's value is 59% higher, so the large one's may not have converged. In r²SCAN, PBEsol, RPBE and LAK the program warns that the defect's disturbance fills the supercell.", "r²SCAN": 249.0, "PBEsol": 221.0, "RPBE": 218.0, "LAK": 282.0}, {"member": "Cl", "note": "Its final runs have a smearing of 0.03 eV, in place of our usual 0.1, unless this note says otherwise. Defects add very much in this crystal, as they do in semimetals. The value is only the slope at vanishing concentration, with the pure, cold crystal's Fermi level. A whole at.% would shift and blur the bands, and may add far less, as it may at room temperature. The small cell's value is 24% lower, so the large one's may not have converged. In r²SCAN, PBEsol, RPBE and LAK the program warns that the defect's disturbance fills the supercell.", "r²SCAN": 699.0, "PBEsol": 527.0, "RPBE": 498.0, "LAK": 841.0}, {"member": "Ar", "r²SCAN": 1270.0, "PBEsol": 1550.0, "RPBE": 1620.0}, {"member": "Ti", "note": "Its final runs have a smearing of 0.03 eV, in place of our usual 0.1, unless this note says otherwise. Defects add very much in this crystal, as they do in semimetals. The value is only the slope at vanishing concentration, with the pure, cold crystal's Fermi level. A whole at.% would shift and blur the bands, and may add far less, as it may at room temperature.", "r²SCAN": 56.2, "PBEsol": 46.2, "RPBE": 47.5, "LAK": 68.9}, {"member": "V", "note": "Its final runs have a smearing of 0.03 eV, in place of our usual 0.1, unless this note says otherwise. Defects add very much in this crystal, as they do in semimetals. The value is only the slope at vanishing concentration, with the pure, cold crystal's Fermi level. A whole at.% would shift and blur the bands, and may add far less, as it may at room temperature. The small cell's value is 21% higher, so the large one's may not have converged. In r²SCAN, PBEsol, RPBE and LAK the program warns that the defect's disturbance fills the supercell.", "r²SCAN": 53.0, "PBEsol": 46.2, "RPBE": 46.3, "LAK": 61.7}, {"member": "Mn", "note": "Its final runs have a smearing of 0.03 eV, in place of our usual 0.1, unless this note says otherwise. Defects add very much in this crystal, as they do in semimetals. The value is only the slope at vanishing concentration, with the pure, cold crystal's Fermi level. A whole at.% would shift and blur the bands, and may add far less, as it may at room temperature. The functionals differ widely here. A magnetic defect's scattering depends on how near each puts its spin-split levels to the Fermi level, so the first one's value is no surer than the others'.", "r²SCAN": 667.0, "PBEsol": 207.0, "RPBE": 272.0}, {"member": "Fe", "note": "Its final runs have a smearing of 0.03 eV, in place of our usual 0.1, unless this note says otherwise. Defects add very much in this crystal, as they do in semimetals. The value is only the slope at vanishing concentration, with the pure, cold crystal's Fermi level. A whole at.% would shift and blur the bands, and may add far less, as it may at room temperature. The functionals differ widely here. A magnetic defect's scattering depends on how near each puts its spin-split levels to the Fermi level, so the first one's value is no surer than the others'.", "r²SCAN": 536.0, "PBEsol": 172.0, "RPBE": 169.0}, {"member": "Ni", "note": "Its final runs have a smearing of 0.03 eV, in place of our usual 0.1, unless this note says otherwise. Defects add very much in this crystal, as they do in semimetals. The value is only the slope at vanishing concentration, with the pure, cold crystal's Fermi level. A whole at.% would shift and blur the bands, and may add far less, as it may at room temperature. The small cell's value is 62% higher, so the large one's may not have converged. It has a moment only in r²SCAN, and r²SCAN tends to overstate metals' moments.", "r²SCAN": 580.0, "PBEsol": 366.0, "RPBE": 376.0}, {"member": "Cu", "note": "Its final runs have a smearing of 0.03 eV, in place of our usual 0.1, unless this note says otherwise. Defects add very much in this crystal, as they do in semimetals. The value is only the slope at vanishing concentration, with the pure, cold crystal's Fermi level. A whole at.% would shift and blur the bands, and may add far less, as it may at room temperature. The small cell's value is 79% higher, so the large one's may not have converged. It has a moment only in r²SCAN, and r²SCAN tends to overstate metals' moments.", "r²SCAN": 525.0, "PBEsol": 310.0, "RPBE": 317.0}, {"member": "Zn", "note": "Its final runs have a smearing of 0.03 eV, in place of our usual 0.1, unless this note says otherwise. Defects add very much in this crystal, as they do in semimetals. The value is only the slope at vanishing concentration, with the pure, cold crystal's Fermi level. A whole at.% would shift and blur the bands, and may add far less, as it may at room temperature. The small cell's value is 17% higher, so the large one's may not have converged.", "r²SCAN": 210.0, "PBEsol": 164.0, "RPBE": 169.0, "LAK": 302.0}, {"member": "Ga", "note": "Its final runs have a smearing of 0.03 eV, in place of our usual 0.1, unless this note says otherwise. Defects add very much in this crystal, as they do in semimetals. The value is only the slope at vanishing concentration, with the pure, cold crystal's Fermi level. A whole at.% would shift and blur the bands, and may add far less, as it may at room temperature.", "r²SCAN": 67.9, "PBEsol": 52.1, "RPBE": 54.4, "LAK": 99.0}, {"member": "Ge", "note": "Its final runs have a smearing of 0.03 eV, in place of our usual 0.1, unless this note says otherwise. Defects add very much in this crystal, as they do in semimetals. The value is only the slope at vanishing concentration, with the pure, cold crystal's Fermi level. A whole at.% would shift and blur the bands, and may add far less, as it may at room temperature. In LAK the program warns that the defect's disturbance fills the supercell.", "r²SCAN": 4.24, "PBEsol": 2.77, "RPBE": 3.03, "LAK": 7.02}, {"member": "Zr", "note": "Its final runs have a smearing of 0.03 eV, in place of our usual 0.1, unless this note says otherwise. Defects add very much in this crystal, as they do in semimetals. The value is only the slope at vanishing concentration, with the pure, cold crystal's Fermi level. A whole at.% would shift and blur the bands, and may add far less, as it may at room temperature.", "r²SCAN": 194.0, "PBEsol": 154.0, "RPBE": 155.0, "LAK": 245.0}, {"member": "Nb", "note": "Its final runs have a smearing of 0.03 eV, in place of our usual 0.1, unless this note says otherwise. Defects add very much in this crystal, as they do in semimetals. The value is only the slope at vanishing concentration, with the pure, cold crystal's Fermi level. A whole at.% would shift and blur the bands, and may add far less, as it may at room temperature. In r²SCAN, PBEsol, RPBE and LAK the program warns that the defect's disturbance fills the supercell.", "r²SCAN": 92.1, "PBEsol": 79.9, "RPBE": 80.7, "LAK": 105.0}, {"member": "Mo", "note": "Its final runs have a smearing of 0.03 eV, in place of our usual 0.1, unless this note says otherwise. Defects add very much in this crystal, as they do in semimetals. The value is only the slope at vanishing concentration, with the pure, cold crystal's Fermi level. A whole at.% would shift and blur the bands, and may add far less, as it may at room temperature. The small cell's value is 63% higher, so the large one's may not have converged. In r²SCAN, PBEsol, RPBE and LAK the program warns that the defect's disturbance fills the supercell.", "r²SCAN": 215.0, "PBEsol": 182.0, "RPBE": 177.0, "LAK": 250.0}, {"member": "Ru", "r²SCAN": 523.0, "PBEsol": 1790.0, "RPBE": 1670.0}, {"member": "Rh", "note": "Its final runs have a smearing of 0.03 eV, in place of our usual 0.1, unless this note says otherwise. Defects add very much in this crystal, as they do in semimetals. The value is only the slope at vanishing concentration, with the pure, cold crystal's Fermi level. A whole at.% would shift and blur the bands, and may add far less, as it may at room temperature. The small cell's value is 16% higher, so the large one's may not have converged. In r²SCAN its runs keep a smearing of 0.1 eV, since with 0.03 a fifth or more of the host's atoms have a moment, so the value may depend on the smearing, even by half or more. In r²SCAN it lies 0.8 eV above two separate defects, Rh on the Co site and Co on the Si site, so it's probably only metastable against parting into those. It has a moment only in r²SCAN, and r²SCAN tends to overstate metals' moments.", "r²SCAN": 1120.0, "PBEsol": 826.0, "RPBE": 819.0}, {"member": "Pd", "note": "Its final runs have a smearing of 0.03 eV, in place of our usual 0.1, unless this note says otherwise. Defects add very much in this crystal, as they do in semimetals. The value is only the slope at vanishing concentration, with the pure, cold crystal's Fermi level. A whole at.% would shift and blur the bands, and may add far less, as it may at room temperature. The small cell's value is 23% higher, so the large one's may not have converged. In r²SCAN its runs keep a smearing of 0.1 eV, since with 0.03 a fifth or more of the host's atoms have a moment, so the value may depend on the smearing, even by half or more. It has a moment only in r²SCAN, and r²SCAN tends to overstate metals' moments.", "r²SCAN": 1150.0, "PBEsol": 526.0, "RPBE": 547.0}, {"member": "Ag", "note": "Its final runs have a smearing of 0.03 eV, in place of our usual 0.1, unless this note says otherwise. Defects add very much in this crystal, as they do in semimetals. The value is only the slope at vanishing concentration, with the pure, cold crystal's Fermi level. A whole at.% would shift and blur the bands, and may add far less, as it may at room temperature. The small cell's value is 50% higher, so the large one's may not have converged. It has a moment only in r²SCAN, and r²SCAN tends to overstate metals' moments.", "r²SCAN": 650.0, "PBEsol": 518.0, "RPBE": 532.0}, {"member": "In", "note": "Its final runs have a smearing of 0.03 eV, in place of our usual 0.1, unless this note says otherwise. Defects add very much in this crystal, as they do in semimetals. The value is only the slope at vanishing concentration, with the pure, cold crystal's Fermi level. A whole at.% would shift and blur the bands, and may add far less, as it may at room temperature.", "r²SCAN": 170.0, "PBEsol": 119.0, "RPBE": 127.0, "LAK": 265.0}, {"member": "Sn", "note": "Its final runs have a smearing of 0.03 eV, in place of our usual 0.1, unless this note says otherwise. Defects add very much in this crystal, as they do in semimetals. The value is only the slope at vanishing concentration, with the pure, cold crystal's Fermi level. A whole at.% would shift and blur the bands, and may add far less, as it may at room temperature. In LAK the program warns that the defect's disturbance fills the supercell.", "r²SCAN": 41.1, "PBEsol": 29.2, "RPBE": 31.8, "LAK": 62.6}, {"member": "Sb", "note": "Its final runs have a smearing of 0.03 eV, in place of our usual 0.1, unless this note says otherwise. Defects add very much in this crystal, as they do in semimetals. The value is only the slope at vanishing concentration, with the pure, cold crystal's Fermi level. A whole at.% would shift and blur the bands, and may add far less, as it may at room temperature. The small cell's value is 17% higher, so the large one's may not have converged. In r²SCAN, PBEsol, RPBE and LAK the program warns that the defect's disturbance fills the supercell.", "r²SCAN": 73.9, "PBEsol": 63.3, "RPBE": 62.0, "LAK": 89.9}, {"member": "Hf", "note": "Its final runs have a smearing of 0.03 eV, in place of our usual 0.1, unless this note says otherwise. Defects add very much in this crystal, as they do in semimetals. The value is only the slope at vanishing concentration, with the pure, cold crystal's Fermi level. A whole at.% would shift and blur the bands, and may add far less, as it may at room temperature.", "r²SCAN": 144.0, "PBEsol": 115.0, "RPBE": 116.0, "LAK": 178.0}, {"member": "Ta", "note": "Its final runs have a smearing of 0.03 eV, in place of our usual 0.1, unless this note says otherwise. Defects add very much in this crystal, as they do in semimetals. The value is only the slope at vanishing concentration, with the pure, cold crystal's Fermi level. A whole at.% would shift and blur the bands, and may add far less, as it may at room temperature. In r²SCAN, PBEsol, RPBE and LAK the program warns that the defect's disturbance fills the supercell.", "r²SCAN": 79.0, "PBEsol": 70.3, "RPBE": 70.5, "LAK": 89.8}, {"member": "W", "note": "Its final runs have a smearing of 0.03 eV, in place of our usual 0.1, unless this note says otherwise. Defects add very much in this crystal, as they do in semimetals. The value is only the slope at vanishing concentration, with the pure, cold crystal's Fermi level. A whole at.% would shift and blur the bands, and may add far less, as it may at room temperature. The small cell's value is 63% higher, so the large one's may not have converged. In r²SCAN, PBEsol, RPBE and LAK the program warns that the defect's disturbance fills the supercell.", "r²SCAN": 216.0, "PBEsol": 183.0, "RPBE": 177.0, "LAK": 251.0}, {"member": "Re", "note": "Its final runs have a smearing of 0.03 eV, in place of our usual 0.1, unless this note says otherwise. Defects add very much in this crystal, as they do in semimetals. The value is only the slope at vanishing concentration, with the pure, cold crystal's Fermi level. A whole at.% would shift and blur the bands, and may add far less, as it may at room temperature. The small cell's value is 98% higher, so the large one's may not have converged. In r²SCAN, PBEsol, RPBE and LAK the program warns that the defect's disturbance fills the supercell.", "r²SCAN": 587.0, "PBEsol": 477.0, "RPBE": 455.0, "LAK": 718.0}, {"member": "Ir", "note": "Its final runs have a smearing of 0.03 eV, in place of our usual 0.1, unless this note says otherwise. Defects add very much in this crystal, as they do in semimetals. The value is only the slope at vanishing concentration, with the pure, cold crystal's Fermi level. A whole at.% would shift and blur the bands, and may add far less, as it may at room temperature. In r²SCAN its runs keep a smearing of 0.1 eV, since with 0.03 a fifth or more of the host's atoms have a moment, so the value may depend on the smearing, even by half or more. In r²SCAN it lies 0.8 eV above two separate defects, Ir on the Co site and Co on the Si site, so it's probably only metastable against parting into those. It has a moment only in r²SCAN, and r²SCAN tends to overstate metals' moments.", "r²SCAN": 925.0, "PBEsol": 840.0, "RPBE": 811.0}, {"member": "Pt", "note": "Its final runs have a smearing of 0.03 eV, in place of our usual 0.1, unless this note says otherwise. Defects add very much in this crystal, as they do in semimetals. The value is only the slope at vanishing concentration, with the pure, cold crystal's Fermi level. A whole at.% would shift and blur the bands, and may add far less, as it may at room temperature. The small cell's value is 38% higher, so the large one's may not have converged. In r²SCAN its runs keep a smearing of 0.1 eV, since with 0.03 a fifth or more of the host's atoms have a moment, so the value may depend on the smearing, even by half or more. It has a moment only in r²SCAN, and r²SCAN tends to overstate metals' moments.", "r²SCAN": 796.0, "PBEsol": 432.0, "RPBE": 454.0}], "agreement": {"margin": 0.1, "PBEsol against r²SCAN": {"on_each_member's_sign": {"agree": 37, "disagree": 0}, "on_each_pair's_order": {"agree": 612, "disagree": 53, "too_close_to_tell": 1}, "mean_difference": -91.1, "mean_absolute_difference_as_percent_of_the_mean_size": 42.9, "mean_absolute_difference_in_changes_between_members_as_percent_of_their_mean_size": 64.4}, "RPBE against r²SCAN": {"on_each_member's_sign": {"agree": 37, "disagree": 0}, "on_each_pair's_order": {"agree": 617, "disagree": 47, "too_close_to_tell": 2}, "mean_difference": -82.6, "mean_absolute_difference_as_percent_of_the_mean_size": 40.7, "mean_absolute_difference_in_changes_between_members_as_percent_of_their_mean_size": 59.9}, "LAK against r²SCAN": {"on_each_member's_sign": {"agree": 23, "disagree": 0}, "on_each_pair's_order": {"agree": 237, "disagree": 15, "too_close_to_tell": 1}, "mean_difference": 54.0, "mean_absolute_difference_as_percent_of_the_mean_size": 28.4, "mean_absolute_difference_in_changes_between_members_as_percent_of_their_mean_size": 31.7}}}]}